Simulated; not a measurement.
{"formula": "K4FeSe4", "space_group": "P4_2/nmc", "property": "electric field gradients and quadrupole couplings", "method": {"name": "r²SCAN+rVV10", "program": "dft", "known_error": "In our tests on 74 crystals, none a known magnet or with a U, 83 quadrupole couplings lay typically 10% from the measured ones, but small ones can be far off, and in four salts with nearly degenerate d orbitals Fe's Mössbauer splittings were mostly 1.6 to 3 times too large."}, "notes": ["The gradients are for atoms at rest. Vzz is the tensor's principal value of largest size. A coupling is the size of eQVzz/h, for the isotope's tabulated quadrupole moment Q (Stone, IAEA, INDC(NDS)-0833, 2021).", "The gradients are those of the magnetic state, whose order, uneven filling of the orbitals or slight distortion can give a site a gradient or an asymmetry that the structure's symmetry forbids. Where it makes a site's atoms differ, the largest is given. An NQR line leaves out the hyperfine field of that order, which would split it.", "The remaining notes are on the crystal's structure and ground state.", "r²SCAN+rVV10 can give a metal moments that are too large, or that the real one lacks, and can choose the wrong order."], "caution": "Some of these results are doubtful; see the notes after them.", "structure": {"origin_choice": 2, "cell": {"a": 9.174, "c": 6.725}, "sites": [["K", "8g", 0.25, 0.0221, 0.5849], ["Fe", "2a", 0.75, 0.25, 0.75], ["Se", "8g", 0.25, 0.5313, 0.0728]], "relaxed_in": "r²SCAN+rVV10", "starting_structure": "a calculated one from the Alexandria database"}, "values": {"sites": {"K": {"Vzz_1e21_V_per_m2": 1.11, "asymmetry": 0.38, "Vzz_axis": "at 37° to its shortest bond (to Se)", "isotope": "39K", "quadrupole_coupling_size_MHz": 1.61, "highest_NQR_line_MHz": 0.825}, "Fe": {"Vzz_1e21_V_per_m2": 1.41, "asymmetry": 0.0}, "Se": {"Vzz_1e21_V_per_m2": 17.6, "asymmetry": 0.41}}}, "ground_state": {"method": "r²SCAN+rVV10", "program": "dft", "energy_above_hull_meV_per_atom": 65, "magnetic_order": "ferromagnetic"}, "notes_on_the_results": {"notes": ["At Fe and Se, a coarser mesh of k-points may change the gradient by up to a quarter, or by 0.04 × 10²¹ V/m² where it is small.", "The remaining notes are on the crystal's structure and ground state.", "The Fe ions lie on a symmetry axis and, by a rough count from the net moment, may have their d level partly filled. Uniform strains that split it led to no clearly lower state, but no run started from a Jahn–Teller distortion that alternates from ion to ion. So r²SCAN+rVV10 could have missed a gap that needs such a distortion, or an order of the orbitals or charges."]}, "run_times": {"this_property": ["r²SCAN+rVV10 single point with electric field gradients, 2 runs (18 atoms, spin-polarised): 69 s (160 k-points) and 2.2 min (350 k-points) on 16 vCPUs (Intel Xeon)."]}}